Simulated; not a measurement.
{"formula": "FeNb2O6", "space_group": "Pbcn", "property": "thermal expansion", "method": {"name": "harmonic phonons by finite displacements in r²SCAN+U", "program": "Our DFT code for the forces and phonopy 4.13 for the interpolation, with our own scripts for the force constants and sums", "known_error": "In our tests of r²SCAN, 11 of 136 crystals with a measured structure had an imaginary mode, and in 7 crystals whose lowest mode was at 20i to 73i cm⁻¹, VASP's lay within 9 cm⁻¹ of it."}, "notes": ["The remaining notes are on the crystal's structure and ground state.", "In our tests on oxides, the gap in r²SCAN with a U missed measured ones by 0.5 eV on average, and was about as often too wide as too narrow.", "r²SCAN+U can choose the wrong magnetic order, or give one to a crystal that really has none."], "caution": "Some of these results are doubtful; see the notes after them.", "values": {"mean_linear_expansion_at_300_K_1e-6_per_K": null}, "structure": {"cell": {"a": 14.284, "b": 5.765, "c": 5.051}, "sites": [["Fe", "4c", 0, 0.168, 0.25], ["Nb", "8d", 0.1607, 0.3171, 0.7453], ["O", "8d", 0.0807, 0.1155, 0.8985], ["O", "8d", 0.0966, 0.3987, 0.4234], ["O", "8d", 0.2444, 0.3736, 0.0724]], "relaxed_in": "r²SCAN+U (U = 2.5 eV on Fe)", "starting_structure": "a measured one from the Crystallography Open Database"}, "ground_state": {"method": "r²SCAN+U", "program": "our DFT code", "energy_above_hull_meV_per_atom": 0, "magnetic_order": "antiferromagnetic", "kind_of_order_is_decided_in_this_method": false}, "notes_on_the_results": {"notes": ["No expansion was calculated, since the quasi-harmonic approximation needs every phonon to be real.", "There are imaginary modes at 12 of the 12 wavevectors that were calculated. The lowest calculated mode is 739i cm⁻¹ at Γ. It has 92% of its kinetic energy on O. O moves furthest. So the crystal, as calculated, would distort at 0 K. But the noise in the force constants is put at 0.27 eV/Å², far above the usual. With a Hubbard U that can mean that the slightest shifts rearrange the electrons, so that the forces aren't proportional to them. The size of that frequency then means little.", "With a Hubbard U, so large an imaginary mode, beside unusually noisy force constants, probably means that the electrons' calculated state is itself unstable, or nearly so, to an order of charges or orbitals that its cell or symmetry leaves out. It then doesn't show that the real crystal distorts. So none of its frequencies counts as a value.", "The remaining notes are on the crystal's structure and ground state.", "The magnetic order is undecided, since the lowest states are too close to rank with confidence.", "The gap depends on the order: in r²SCAN+U and on the same k-points, another state, with a net moment of 4.0 μB per formula unit, has a gap that is 0.11 eV narrower."]}, "run_times": {"this_property": ["Our DFT code, r²SCAN+U single point, 127 runs (spin-polarised): from 45 s (36 atoms, 64 k-points) to 34 min (72 atoms, 32 k-points) on 16 vCPUs, summing to 24 h.", "Our DFT code, r²SCAN+U single point, 56 runs (144 atoms, 16 k-points, spin-polarised): 16 to 41 min each on 16 vCPUs, summing to 24 h.", "Our DFT code, PBEsol+U single point, 2 runs (36 atoms, 24 k-points, spin-polarised): 26 to 29 s each on 4 vCPUs (AMD EPYC).", "Our DFT code, PBEsol+U single point (36 atoms, 100 k-points, spin-polarised): 35 s on 16 vCPUs (AMD EPYC).", "Our DFT code, PBEsol+U search for the lowest filling of the orbitals (36 atoms, 9 k-points, spin-polarised, light settings): 6.2 min on 4 vCPUs (AMD EPYC).", "Our DFT code, PBEsol+U relaxation (36 atoms, 24 k-points, spin-polarised, 6 steps): 33 s on 16 vCPUs (AMD EPYC).", "Our DFT code, PBEsol+U single point with band energies, 2 runs (36 atoms, 100 k-points, spin-polarised): 35 s (bands at 20 k-points) and 56 s (bands at 59 k-points) on 16 vCPUs (AMD EPYC).", "Our DFT code, PBEsol+U DFPT permittivity and Born charges with their ground state (36 atoms, 40 k-points, 160-point k-mesh for the field's response in a reduced basis, spin-polarised): 17 min on 16 vCPUs (AMD EPYC).", "phonopy, phonon spectrum and thermal properties from given force constants (36 atoms): 23 s on 4 vCPUs (Intel Xeon).", "phonopy, phonon density of states from given force constants (36 atoms): 3 s on 4 vCPUs (Intel Xeon).", "Together these used 765 vCPU-hours."]}}